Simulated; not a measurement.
{"formula": "In2SnTe", "space_group": "I-42d", "property": "Pockels effect", "method": {"name": "r²SCAN perturbation theory for χ⁽²⁾, the Raman tensors and the Born charges, and r²SCAN+rVV10 finite displacements for the vibrations at Γ, in a clamped cell at 0 K and at low optical frequency", "program": "The DFT code, with our own scripts for combining those by Veithen, Gonze and Ghosez's formula", "known_error": "The error of these figures isn't known, since our tests against measurement counted no such run."}, "notes": ["The remaining notes are on the crystal's structure and ground state.", "With spin–orbit coupling a gap in r²SCAN+rVV10 is usually too narrow, so it needn't be nearer the real one than the gap without."], "caution": "Some of these results are doubtful; see the notes after them.", "structure": {"cell": {"a": 6.566, "c": 13.315}, "sites": [["In", "8d", 0.2298, 0.25, 0.125], ["Sn", "4a", 0, 0, 0], ["Te", "4b", 0, 0, 0.5]], "relaxed_in": "r²SCAN+rVV10", "starting_structure": "a calculated one from the Alexandria database"}, "values": {"largest_r_pm_per_V": null, "largest_n3r_pm_per_V": null, "largest_n3r_over_the_permittivity_along_the_field_pm_per_V": null}, "ground_state": {"method": "r²SCAN+rVV10", "program": "dft", "energy_above_hull_meV_per_atom": 21, "magnetic_order": "none"}, "notes_on_the_results": {"notes": ["This run failed a check, so its figures are only in these notes, as calculated, and aren't given as values. In r²SCAN+rVV10 the gap is only 0.12 eV, which is too small for us to rely on a response of third order. In r²SCAN+rVV10 the least direct gap is only 0.12 eV, which is too small for us to rely on a response of third order. In r²SCAN+rVV10 the least direct gap is only 0.12 eV, which is too small for us to rely on the response to a field.", "The electrons' response keeps r²SCAN's own gap, which is about 0.1 eV on its k-mesh, though a mesh can miss the band edges. The cell is clamped, as above its acoustic resonances, so the part that a piezoelectric strain adds is left out.", "r in pm/V, with its electrons' and its ions' parts in brackets, and x, y and z along a, b and c: r₆₃ = +14.9 (+18.0, −3.07), r₄₁ = +13.5 (+16.5, −2.94), and symmetry gives the rest.", "The largest coefficient for any polarisation of the light and direction of the field is 16.2 pm/V, for light polarised at θ = 58° from z and φ = 45° from x, and a field at θ = 49° from z and φ = 45° from x. The clamped permittivity along that field is 20.2.", "Of that coefficient, taken as positive, the electrons give +19.6 pm/V and the ions −3.44. The ions' largest parts come from the vibrations at 165 cm⁻¹ (−0.86 pm/V, with its kinetic energy 52% on Sn and 42% on In), 54 cm⁻¹ (−0.79 pm/V, with 55% on In, 25% on Sn and 20% on Te) and 112 cm⁻¹ (−0.68 pm/V, with 70% on Te and 25% on Sn).", "The electrons' refractive index n at low frequency is 4.000 for light polarised across c and 4.177 along it. A field E changes the refractive index n by −n³rE/2.", "The product n³r reaches 1079 pm/V, for about the same light and field as r.", "The ratio of n³r to the clamped permittivity along the field reaches 54.2 pm/V, for light polarised at θ = 51° from z and φ = 45° from x, and a field at θ = 61° from z and φ = 45° from x. There n is 4.067, the clamped permittivity is 19.8, and r is 15.9 pm/V, of which the electrons give +19.4 pm/V and the ions −3.41. The ions' largest parts come from the vibrations at 165 cm⁻¹ (−1.08 pm/V, with its kinetic energy 52% on Sn and 42% on In) and 112 cm⁻¹ (−0.86 pm/V, with 70% on Te and 25% on Sn).", "Spin–orbit coupling, which this response leaves out, closes the crystal's calculated gap, and if it closes the real one these values don't hold.", "The remaining notes are on the crystal's structure and ground state.", "In r²SCAN+rVV10, a gap as narrow as this crystal's is often half the real one, or less."]}, "run_times": {"this_property": ["r²SCAN DFPT Raman tensors and χ⁽²⁾ with their ground state (8 atoms, 4×4×4 k-mesh, 7×7×7 k-mesh for the density and further k-points of its own for the field's response): 21 min on 16 vCPUs (AMD EPYC).", "r²SCAN+rVV10 finite-difference Γ-point phonons with their ground state (8 atoms, 147 k-points): 55 s on 16 vCPUs (AMD EPYC).", "r²SCAN DFPT permittivity and Born charges with their ground state (8 atoms, 147 k-points, 8×8×8 k-mesh for the density and further k-points of its own for the field's response): 74 s on 16 vCPUs (AMD EPYC).", "Together these used 6.1 vCPU-hours."]}}